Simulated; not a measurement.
{"material": "amorphous SiO₂/largely crystalline HfO₂ with an oxide layer of 75% Cs and 25% Mg", "family": "dipole layers between amorphous silica and largely crystalline hafnia", "design": {"dopant": "Cs", "codopant": "Mg", "share": 25}, "added_cations_1e14_per_cm2": {"Cs": 5.44, "Mg": 1.81}, "method": "Learned potentials made this structure. NEP89 quenched the two films, and PET-MAD relaxed them, and then, with every mass set to 25 u, melted the middle of the stack at 5000 K, held it at 3200 K for 4.5 ps, cooled it to 1400 K in 9 ps and then to 100 K, and relaxed it. r²SCAN at 500 eV (PAW, Γ point, dipole correction) then relaxed it for up to 12 steps, towards 0.12 eV/Å. Atoms tagged 0 stayed where the potentials put them, and those tagged 2 moved as one body. The undoped stacks' and crystalline oxides' values were calculated beforehand in the DFT code, with the same PAW files. A threshold shift is the vacuum step of a blank, which is the same stack with a layer of HfO₂, less this stack's.", "check_against_measurements": "This method missed its check: for six elements, differences between mean shifts were 0.32 V off, where 0.25 was allowed and predicting no change gives 0.44. That supports a large change's direction, and not its size. The other quantities are unchecked. No measured shift was compared for Cs.", "limits": "There is no silicon channel, gate metal or fixed charge, and the layer was put at the interface by hand. The potentials have no explicit long-range electrostatics. PET-MAD's energies favour large dipoles more than r²SCAN's do, so it probably exaggerates differences between layers. The slab's free faces can set its gap. The melt's height is fixed by an assumed volume for each oxide, which the added thickness mostly repeats.", "note": "This is one small glass. Its step scatters from glass to glass by 0.6 to 1.2 V, depending on the layer, so only the mean of many is a prediction. A state's shares are as the DFT code divides it among the atoms, and another division would give other shares.", "zero_of_the_shifts": "The blank only adds HfO₂ to HfO₂, which should shift nothing, yet its vacuum step lies 0.26 ± 0.05 V from that of the stack with no layer, for an unknown cause. So the zero of these shifts is unsure by about that much, and those from the blank were mostly more negative than the measured ones.", "threshold_shift_of_all_cells_V": {"mean": -1.752, "standard_error": 0.116, "cells": 122, "mean_from_the_stack_with_no_layer": -1.481}, "r2SCAN": {"vacuum_step_hafnia_less_silica_eV": 1.274, "slab_gap_eV": 2.773, "highest_filled_state_shares": {"O": 0.94, "Si": 0.0, "Hf": 0.04, "Cs": 0.01, "Mg": 0.01}, "lowest_empty_state_shares": {"O": 0.62, "Si": 0.22, "Hf": 0.01, "Cs": 0.13, "Mg": 0.02}, "threshold_shift_V": -2.625, "largest_force_left_eV_per_angstrom": 0.073, "dopants": {"Cs": {"effective_coordination_number": 4.07, "oxygen_bond_angstrom": 2.953, "share_of_its_oxygens_on_Si": 0.5, "share_of_its_oxygens_on_Hf": 0.5}, "Mg": {"effective_coordination_number": 3.47, "oxygen_bond_angstrom": 1.935, "share_of_its_oxygens_on_Si": 0.43, "share_of_its_oxygens_on_Hf": 0.57}}, "Si_O_Si_bridges": 46, "oxygens_on_one_Si": 4, "O_O_bonds": 0}, "structure_from_the_learned_potentials": {"cell_angstrom": [10.5, 10.5, 30.0], "elements": "O O O O Si O O Si O Si O Si O O O O O Si Si O O Si Si Si O Si O O O Si O O O Si Si O O O Si O Si O O Si O Si O O Si O O O O O Si O O O O O O Si O Si Si O O O Si O O Si O O Hf O O O O O Hf O Hf Hf O O O Hf Hf O Hf Hf O O Hf Hf O O O O O O O O O Hf O O Hf Hf O O O O O O O Hf O O O Hf Hf Hf O Hf Hf O O O Hf O O O Hf O O O Hf O Hf O Hf O Cs Cs O O O Cs O O Cs Mg Cs Mg Cs", "tags": "1110101011001110101010100111111101010000011100000000000110011100111100011122121222121121222221111111221212212122121121211121112222122112211121221111111111111", "positions_angstrom": [[2.793, 5.604, 11.724], [7.756, 8.22, 9.972], [9.643, 1.991, 12.308], [5.884, 2.443, 5.735], [0.712, 1.698, 11.849], [0.564, 1.267, 5.65], [7.03, 2.35, 12.559], [8.22, 1.629, 8.535], [8.919, 6.004, 9.54], [3.958, 5.217, 10.571], [4.979, 0.571, 7.501], [3.121, 4.092, 7.918], [6.716, 8.743, 12.496], [0.546, 9.241, 9.974], [1.216, 7.866, 12.123], [8.508, 2.124, 5.496], [9.298, 9.088, 11.974], [9.2, 8.319, 6.112], [1.552, 8.232, 9.212], [8.0, 7.351, 5.506], [5.623, 1.154, 9.93], [5.835, 0.018, 8.754], [7.906, 8.247, 11.623], [1.862, 1.843, 9.012], [3.276, 1.653, 5.866], [4.422, 7.81, 9.273], [8.306, 1.938, 10.106], [3.152, 4.997, 9.222], [0.091, 5.459, 11.679], [1.358, 6.398, 11.364], [8.365, 4.177, 11.395], [1.274, 6.738, 9.786], [7.012, 6.582, 7.783], [9.051, 5.581, 11.104], [3.934, 6.487, 6.405], [3.062, 8.566, 9.756], [9.583, 1.3, 7.732], [5.411, 6.386, 5.711], [4.66, 1.943, 6.685], [0.157, 7.94, 5.463], [6.974, 6.236, 6.182], [0.956, 0.071, 12.223], [3.197, 1.891, 9.905], [8.306, 2.582, 11.586], [1.915, 0.639, 7.921], [9.534, 1.0, 6.128], [1.792, 3.168, 8.05], [2.84, 7.321, 5.546], [8.152, 7.243, 8.744], [7.395, 0.229, 8.347], [2.162, 9.77, 5.66], [4.149, 7.168, 7.847], [7.429, 4.682, 5.864], [3.195, 5.057, 6.63], [1.643, 8.293, 6.043], [4.555, 1.659, 12.165], [4.812, 6.617, 10.362], [9.048, 9.944, 5.861], [7.467, 2.858, 7.777], [8.281, 6.676, 12.015], [4.805, 3.837, 10.779], [5.533, 2.311, 13.337], [4.41, 3.12, 7.774], [1.981, 0.748, 6.275], [4.58, 2.174, 10.642], [0.733, 1.792, 10.19], [5.472, 9.023, 9.187], [1.711, 2.607, 12.656], [7.337, 3.072, 6.169], [9.196, 7.953, 7.715], [1.437, 8.235, 7.64], [0.351, 9.205, 11.591], [4.855, 0.802, 17.583], [2.197, 3.273, 18.7], [2.294, 0.49, 24.109], [0.542, 6.888, 24.533], [7.516, 2.255, 16.913], [2.298, 9.736, 22.525], [7.361, 0.554, 20.001], [5.795, 9.744, 22.521], [9.294, 0.491, 24.107], [5.795, 7.217, 22.722], [9.263, 9.845, 20.253], [5.794, 0.493, 24.106], [3.846, 5.751, 20.461], [9.747, 8.683, 18.73], [5.794, 1.967, 22.716], [7.784, 2.182, 18.821], [7.546, 8.33, 23.005], [7.545, 4.448, 24.478], [5.794, 5.743, 24.11], [0.546, 3.076, 23.007], [4.046, 4.447, 24.482], [0.565, 3.251, 20.861], [4.272, 7.192, 19.081], [0.59, 1.864, 19.293], [5.485, 8.724, 18.729], [0.565, 0.496, 20.715], [0.632, 5.82, 20.851], [9.463, 0.836, 18.72], [0.545, 4.446, 24.478], [9.295, 7.212, 22.712], [0.553, 8.527, 20.92], [7.548, 6.89, 24.532], [7.586, 8.661, 20.887], [7.546, 3.08, 23.004], [2.295, 7.209, 22.719], [1.791, 5.738, 18.533], [4.044, 8.328, 23.009], [9.461, 4.648, 20.376], [7.545, 9.698, 24.48], [0.543, 9.696, 24.476], [7.626, 3.697, 20.76], [2.295, 1.959, 22.717], [2.169, 0.696, 18.724], [4.074, 8.499, 20.914], [4.043, 6.889, 24.537], [5.641, 4.462, 20.393], [9.296, 1.962, 22.717], [5.84, 2.898, 19.138], [3.902, 3.265, 20.821], [2.229, 4.603, 20.364], [4.044, 3.079, 23.007], [2.971, 4.808, 17.065], [4.064, 6.469, 17.172], [2.381, 9.844, 20.361], [2.294, 5.739, 24.11], [5.794, 4.495, 22.523], [4.044, 1.639, 24.533], [4.046, 9.697, 24.482], [3.974, 1.951, 18.832], [7.544, 1.64, 24.53], [9.292, 9.74, 22.522], [4.261, 3.354, 17.058], [5.832, 9.755, 20.375], [9.296, 4.489, 22.521], [0.545, 1.637, 24.536], [5.998, 5.99, 19.259], [0.527, 7.233, 19.345], [2.358, 8.324, 18.979], [9.294, 5.742, 24.104], [9.521, 3.326, 18.835], [0.546, 8.325, 23.004], [2.297, 4.488, 22.526], [4.017, 9.451, 12.619], [8.365, 0.254, 14.781], [4.155, 0.503, 20.348], [9.371, 6.035, 19.001], [2.147, 4.656, 15.311], [9.775, 4.396, 16.196], [5.651, 1.329, 14.578], [4.802, 3.698, 13.7], [7.566, 7.459, 17.447], [2.81, 3.757, 13.741], [5.92, 6.227, 14.016], [5.636, 2.097, 16.39], [3.168, 9.509, 16.443]]}, "structure_after_r2SCAN": {"cell_angstrom": [10.5, 10.5, 30.0], "elements": "O O O O Si O O Si O Si O Si O O O O O Si Si O O Si Si Si O Si O O O Si O O O Si Si O O O Si O Si O O Si O Si O O Si O O O O O Si O O O O O O Si O Si Si O O O Si O O Si O O Hf O O O O O Hf O Hf Hf O O O Hf Hf O Hf Hf O O Hf Hf O O O O O O O O O Hf O O Hf Hf O O O O O O O Hf O O O Hf Hf Hf O Hf Hf O O O Hf O O O Hf O O O Hf O Hf O Hf O Cs Cs O O O Cs O O Cs Mg Cs Mg Cs", "tags": "1110101011001110101010100111111101010000011100000000000110011100111100011122121222121121222221111111221212212122121121211121112222122112211121221111111111111", "positions_angstrom": [[2.823, 5.624, 11.693], [7.739, 8.198, 9.973], [9.7, 1.994, 12.297], [5.884, 2.443, 5.735], [0.747, 1.658, 11.832], [0.564, 1.267, 5.65], [7.082, 2.297, 12.482], [8.22, 1.629, 8.535], [8.932, 6.002, 9.511], [3.986, 5.213, 10.566], [4.979, 0.571, 7.501], [3.121, 4.092, 7.918], [6.709, 8.681, 12.495], [0.542, 9.221, 9.959], [1.205, 7.839, 12.108], [8.508, 2.124, 5.496], [9.292, 9.054, 11.947], [9.2, 8.319, 6.112], [1.564, 8.226, 9.212], [8.0, 7.351, 5.506], [5.628, 1.157, 9.914], [5.835, 0.018, 8.754], [7.905, 8.197, 11.628], [1.862, 1.843, 9.012], [3.276, 1.653, 5.866], [4.43, 7.808, 9.276], [8.356, 1.913, 10.091], [3.168, 4.988, 9.22], [0.123, 5.427, 11.612], [1.384, 6.381, 11.338], [8.408, 4.149, 11.344], [1.296, 6.727, 9.759], [7.012, 6.582, 7.783], [9.077, 5.559, 11.071], [3.934, 6.487, 6.405], [3.073, 8.566, 9.753], [9.583, 1.3, 7.732], [5.411, 6.386, 5.711], [4.66, 1.943, 6.685], [0.157, 7.94, 5.463], [6.974, 6.236, 6.182], [0.955, 0.034, 12.202], [3.206, 1.879, 9.892], [8.366, 2.562, 11.566], [1.915, 0.639, 7.921], [9.534, 1.0, 6.128], [1.792, 3.168, 8.05], [2.84, 7.321, 5.546], [8.152, 7.243, 8.744], [7.395, 0.229, 8.347], [2.162, 9.77, 5.66], [4.149, 7.168, 7.847], [7.429, 4.682, 5.864], [3.195, 5.057, 6.63], [1.643, 8.293, 6.043], [4.586, 1.625, 12.156], [4.843, 6.608, 10.33], [9.048, 9.944, 5.861], [7.467, 2.858, 7.777], [8.318, 6.641, 11.999], [4.814, 3.823, 10.756], [5.634, 2.242, 13.307], [4.41, 3.12, 7.774], [1.981, 0.748, 6.275], [4.583, 2.164, 10.647], [0.735, 1.764, 10.171], [5.478, 9.018, 9.155], [1.803, 2.532, 12.591], [7.337, 3.072, 6.169], [9.196, 7.953, 7.715], [1.437, 8.235, 7.64], [0.344, 9.175, 11.576], [5.134, 0.477, 17.402], [2.54, 2.929, 18.563], [2.662, 0.122, 23.96], [0.909, 6.52, 24.384], [7.856, 1.968, 16.795], [2.665, 9.368, 22.376], [7.706, 0.207, 19.863], [6.163, 9.376, 22.372], [9.661, 0.123, 23.958], [6.162, 6.849, 22.573], [9.618, 9.498, 20.12], [6.162, 0.125, 23.957], [4.217, 5.389, 20.311], [10.131, 8.354, 18.586], [6.162, 1.599, 22.567], [8.14, 1.854, 18.724], [7.913, 7.962, 22.856], [7.913, 4.08, 24.329], [6.162, 5.375, 23.961], [0.914, 2.708, 22.858], [4.413, 4.079, 24.333], [0.926, 2.902, 20.711], [4.645, 6.842, 18.944], [0.934, 1.511, 19.16], [5.853, 8.371, 18.566], [0.917, 0.155, 20.578], [0.985, 5.477, 20.74], [9.801, 0.496, 18.584], [0.912, 4.078, 24.329], [9.663, 6.844, 22.563], [0.913, 8.19, 20.776], [7.915, 6.522, 24.383], [7.956, 8.297, 20.715], [7.913, 2.712, 22.855], [2.662, 6.841, 22.57], [2.121, 5.396, 18.449], [4.411, 7.96, 22.86], [9.827, 4.299, 20.242], [7.912, 9.33, 24.331], [0.911, 9.328, 24.327], [7.986, 3.318, 20.569], [2.662, 1.591, 22.568], [2.512, 0.339, 18.593], [4.45, 8.132, 20.749], [4.41, 6.521, 24.388], [5.992, 4.097, 20.233], [9.663, 1.594, 22.569], [6.176, 2.537, 18.963], [4.26, 2.903, 20.661], [2.585, 4.257, 20.256], [4.412, 2.711, 22.858], [3.224, 4.484, 16.982], [4.33, 6.158, 17.011], [2.734, 9.485, 20.23], [2.662, 5.371, 23.962], [6.162, 4.127, 22.374], [4.411, 1.271, 24.384], [4.413, 9.329, 24.333], [4.291, 1.595, 18.716], [7.911, 1.272, 24.382], [9.66, 9.372, 22.373], [4.556, 3.082, 16.907], [6.198, 9.39, 20.24], [9.663, 4.121, 22.372], [0.912, 1.269, 24.387], [6.347, 5.607, 19.058], [0.88, 6.886, 19.234], [2.716, 7.972, 18.848], [9.662, 5.374, 23.956], [9.888, 2.987, 18.685], [0.913, 7.957, 22.855], [2.664, 4.12, 22.377], [4.066, 9.422, 12.712], [8.474, -0.003, 14.79], [4.518, 0.14, 20.187], [9.721, 5.694, 18.876], [2.283, 4.416, 15.275], [9.918, 4.109, 16.104], [5.79, 1.214, 14.492], [4.935, 3.644, 13.653], [7.97, 7.162, 17.363], [2.961, 3.529, 13.757], [5.831, 6.179, 14.402], [5.952, 1.853, 16.355], [3.362, 9.208, 16.392]]}, "run_times": ["melt and quench of 2 cells with the learned potential PET-MAD, 64 runs (157 atoms): 2,923 to 5,324 s each on 4 vCPUs (AMD EPYC, Intel Xeon).", "r²SCAN relaxation, 126 runs (157 atoms): 111 to 1,093 s each on 16 vCPUs (AMD EPYC, Intel Xeon).", "HSE06 single point, 4 runs (157 atoms): 379 to 848 s each on 16 vCPUs (AMD EPYC, Intel Xeon)."]}